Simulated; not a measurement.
{"formula": "Y2Si2O7", "space_group": "P2_1/c", "property": "lattice thermal conductivity", "of": {"temperature_K": 300}, "method": {"name": "the phonons' Boltzmann equation with three-phonon, four-phonon and isotope scattering, and wave-like tunnelling between branches, on forces from r²SCAN", "program": "The DFT code, phono3py 4.13 and FourPhonon 1.3, with our own scripts for the force constants", "known_error": "In our test of r²SCAN near 300 K on 44 crystals that are bonded in three dimensions, it lay typically 13% above single crystals' measured values and 50% above polycrystals', and one in ten was off by a factor of 2."}, "notes": ["The crystal is taken as perfectly ordered, and any mixing of its elements on one kind of site, as in a solid solution, would usually lower the conductivity, and greatly if their masses differ widely.", "The conductivity is a mean over directions, for the perfect lattice as it is at 0 K, whether or not that survives to this temperature.", "The force constants were fitted to the forces in 70 randomly displaced supercells, with Born charges found by perturbation theory with r²SCAN.", "The strongest bonds set the cubic forces' share, which says little of a loosely held atom.", "The carriers' medians are weighted by the heat that each mode carries, and that of the free path needn't be the product of the other two. These medians follow whichever modes still carry the heat, so more scattering can raise them.", "Branches are counted from the lowest at each wavevector.", "The phonons' mesh has 315 wavevectors, and a listed mode's share of the heat is that of all its equivalent wavevectors together. The modes nearest Γ also stand for the longer waves that the mesh misses, so their shares, and those of the lowest frequencies, depend on the mesh.", "Tunnelling between branches is in the conductivity, and is left out of the shares of the heat and of the medians.", "The grains' walls are taken to scatter every phonon. The values by axis within one grain have the bulk crystal's tunnelling.", "An element's sites are numbered in the order in which the structure lists them.", "Wavevectors q are in the reciprocal axes of the conventional cell.", "The remaining notes are on the crystal's structure and ground state.", "The gap in r²SCAN is typically 20 to 30% too narrow, by our tests."], "values": {"conductivity_W_per_m_K": 5.8, "conductivity_by_axis_W_per_m_K": {"a": 5.5, "b": 5.7, "c": 6.2}, "principal_conductivities_W_per_m_K": [5.2, 5.7, 6.5], "isotopically_pure_conductivity_W_per_m_K": 5.8, "conductivity_in_100_nm_grains_W_per_m_K": 4.0, "conductivity_by_axis_within_one_100_nm_grain_W_per_m_K": {"a": 3.8, "b": 3.8, "c": 4.3}, "frequency_below_which_heat_is_carried_in_100_nm_grains_cm-1": {"50%": 91, "90%": 269}, "percent_of_heat_by_the_lowest_three_branches_in_100_nm_grains": 51, "lattice_thermal_diffusivity_mm2_per_s": 2.6, "isochoric_heat_capacity_MJ_per_m3_K": 2.2, "heat_carriers": {"median_free_path_nm": 34, "median_speed_km_per_s": 3.4, "median_lifetime_ps": 8.7, "percent_of_heat_capacity_that_carries_half_the_heat": 0.77}, "frequency_below_which_heat_is_carried_cm-1": {"50%": 69, "90%": 206}, "percent_of_heat_by_frequency_cm-1": {"0 to 50": 33, "50 to 100": 37, "100 to 150": 13, "150 to 200": 6, "200 to 250": 3, "250 to 300": 1, "300 to 350": 1, "over 350": 5}, "percent_of_heat_by_branch": {"1": 27, "2": 21, "3": 16, "4": 7, "5": 4, "6": 3, "7 to 66": 21}, "modes_that_carry_the_most_heat": [{"branch": 1, "at": "q = (0, 1/5, 0)", "equivalent_wavevectors": 2, "frequency_cm-1": 20, "speed_km_per_s": 3.1, "lifetime_ps": 130, "percent_of_heat": 3.1}, {"branch": 1, "at": "q = (1/9, 1/5, 0)", "equivalent_wavevectors": 4, "frequency_cm-1": 35, "speed_km_per_s": 3.4, "lifetime_ps": 50, "percent_of_heat": 3.1}, {"branch": 2, "at": "q = (1/9, 1/5, 0)", "equivalent_wavevectors": 4, "frequency_cm-1": 45, "speed_km_per_s": 5.2, "lifetime_ps": 21, "percent_of_heat": 3.0}, {"branch": 3, "at": "q = (1/9, 0, 0)", "equivalent_wavevectors": 2, "frequency_cm-1": 53, "speed_km_per_s": 6.5, "lifetime_ps": 21, "percent_of_heat": 3.0}, {"branch": 3, "at": "q = (0, 1/5, 0)", "equivalent_wavevectors": 2, "frequency_cm-1": 48, "speed_km_per_s": 7.4, "lifetime_ps": 21, "percent_of_heat": 2.6}, {"branch": 1, "at": "q = (1/9, 1/5, −1/7)", "equivalent_wavevectors": 4, "frequency_cm-1": 41, "speed_km_per_s": 4.0, "lifetime_ps": 31, "percent_of_heat": 2.6}, {"branch": 1, "at": "q = (0, 0, 1/7)", "equivalent_wavevectors": 2, "frequency_cm-1": 33, "speed_km_per_s": 4.1, "lifetime_ps": 42, "percent_of_heat": 2.5}, {"branch": 1, "at": "q = (1/9, 0, −1/7)", "equivalent_wavevectors": 2, "frequency_cm-1": 37, "speed_km_per_s": 4.4, "lifetime_ps": 39, "percent_of_heat": 2.3}], "heat_capacity_weighted_anharmonic_linewidth_percent_of_frequency": 1.8, "cubic_forces_at_classical_thermal_displacements_percent_of_harmonic": 13, "four_phonon_percent_of_heat_carrying_phonons_scattering": 13, "tunnelling_percent_of_conductivity": 7}, "measured": ["Measured on Y2Si2O7 (C2/m): thermal conductivity 6.3 W/(m K) (polycrystal, 295 K, steady-state thermoreflectance).", "Measured on Y2Si2O7 (C2/m): thermal conductivity 6.5 W/(m K) (polycrystal, 295 K, TDTR on single grains).", "Measured on Y2Si2O7 (C2/m): thermal conductivity 5.4 W/(m K) (295 K)."], "structure": {"cell": {"a": 4.701, "b": 10.852, "c": 5.595, "beta": 96.09}, "sites": [["Y", "4e", 0.388, 0.1507, 0.5927], ["Si", "4e", 0.1405, 0.6118, 0.3566], ["O", "2a", 0, 0, 0], ["O", "4e", 0.1178, 0.2019, 0.2512], ["O", "4e", 0.2946, 0.5513, 0.135], ["O", "4e", 0.3771, 0.6823, 0.5399]], "relaxed_in": "r²SCAN", "starting_structure": "a calculated one from the Materials Project"}, "ground_state": {"method": "r²SCAN", "program": "dft", "energy_above_hull_meV_per_atom": 0, "magnetic_order": "none"}, "notes_on_the_results": {"notes": ["The direction of the lowest principal value lies 26° from a.", "The conductivity would be 19% higher without four-phonon scattering, and unchanged in the relaxation-time approximation.", "Our own correction for the longest sound waves, which phono3py's mesh samples poorly, gives 14% of the conductivity.", "Tunnelling isn't calculated again for the mean values without four-phonon scattering, with one isotope of each element and in grains, but is held at 0.38 W/(m K).", "By the fitted force constants, the lowest optical mode at Γ is 67 cm⁻¹, with 66% of its kinetic energy on Y, 23% on O (11% on O2 and 10% on O4) and 11% on Si; and the lowest mode of the waves that double the cell, at q = (0, 1/2, 0), is 46 cm⁻¹, with 58% of its kinetic energy on Y, 28% on O and 14% on Si.", "A separate calculation of its harmonic spectrum, by frozen waves, found no imaginary mode at its own wavevectors."]}, "run_times": {"this_property": ["Drawing of randomly displaced supercells: 2 s on 4 vCPUs (AMD EPYC).", "r²SCAN single point, 64 runs: from 7 s (110 atoms, 2 k-points) to 26 s (110 atoms, 6 k-points) on 16 vCPUs (AMD EPYC), summing to 12 min.", "r²SCAN single point, 10 runs: from 12 s to 21 s (both of those: 88 atoms, 2 k-points) on 4 vCPUs (AMD EPYC), summing to 3.0 min.", "r²SCAN DFPT permittivity and Born charges with their ground state (22 atoms, 40 k-points, further k-points of its own for the field's response): 23 s on 4 vCPUs (AMD EPYC 9R45).", "phono3py and FourPhonon, phonon Boltzmann transport with three-phonon scattering and randomly sampled four-phonon processes, after a fit of force constants to given forces (22 atoms, 315 three-phonon q-points): 7.4 min on 16 vCPUs (AMD EPYC).", "Together these used 5.5 vCPU-hours."]}}